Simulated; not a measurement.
{"series": "The residual resistivity of amorphous Ru–Al–C with about 25 at.% C", "what_changes": "the share of Al, in place of Ru", "about": "These values are gathered from the members' own records, and the series may have further members that aren't given here. A pair of members is compared in the methods that have both. The methods disagree on it if two put it in opposite orders, each by more than any stated margin, and it's otherwise too close to tell if one is within that margin. Signs are counted likewise. A percentage is null where the mean size is within the margin. Agreement between methods doesn't show that they're right.", "quantities": [{"quantity": "the residual resistivity, in µΩ·cm", "methods_and_checks": ["The Kubo–Greenwood formula on plane-wave DFT in VASP, with our own extrapolation from an added scattering rate η to none, in three glasses of about 140 atoms that a learned potential quenched, with their atoms at rest after relaxations by a learned potential and then PBEsol. The cells' scatter leaves a value unsure by several per cent or more, in all the methods alike, so close members' order is unsure. We haven't tested the size of the glass's cell, or the speed of its quench. This method missed its lab check on glasses. r²SCAN (or PBEsol, for one with moments) was off by a factor of 1.5 on average, where our limit for passing is 1.35, against the measured resistivities of 14 amorphous alloys of transition metals with Si, Al or N. It was too low for 12 of them, and sevenfold too low for the richest in Si. It also put two of Ti with Si in the wrong order, among three pairs that differ only in composition. All were of two elements, only one had N, and none had Cu, Ru, Rh, Ir, B, C, O or two transition metals."], "members": [{"member": "15.0 at.% Al", "note": "Up to 4 of a cell's light atoms ended within 1.6 Å of another, and so are bonded to each other. A relaxation stopped early, with forces of up to 0.10 eV/Å and pressures of up to 0.1 GPa.", "r²SCAN": 174.0, "PBEsol": 167.0, "LDA": 166.0}, {"member": "30.0 at.% Al", "note": "Up to 10 of a cell's light atoms ended within 1.6 Å of another, and so are bonded to each other.", "r²SCAN": 283.0, "PBEsol": 265.0, "LDA": 262.0}, {"member": "45.0 at.% Al", "note": "Above about 300 µΩ·cm, localisation and the functionals' too small gaps matter, so the true value may be far higher. Up to 21 of a cell's light atoms ended within 1.6 Å of another, and so are bonded to each other. A relaxation stopped early, with forces of up to 0.28 eV/Å and pressures of up to 0.2 GPa.", "r²SCAN": 401.0, "PBEsol": 370.0, "LDA": 367.0}], "agreement": {"margin": 10.0, "all methods": {"on_each_member's_sign": {"agree": 3, "disagree": 0}, "on_each_pair's_order": {"agree": 3, "disagree": 0}}, "PBEsol against r²SCAN": {"on_each_member's_sign": {"agree": 3, "disagree": 0}, "on_each_pair's_order": {"agree": 3, "disagree": 0}, "mean_difference": -18.7, "mean_absolute_difference_as_percent_of_the_mean_size": 6.5, "mean_absolute_difference_in_changes_between_members_as_percent_of_their_mean_size": 10.6}, "LDA against r²SCAN": {"on_each_member's_sign": {"agree": 3, "disagree": 0}, "on_each_pair's_order": {"agree": 3, "disagree": 0}, "mean_difference": -21.0, "mean_absolute_difference_as_percent_of_the_mean_size": 7.3, "mean_absolute_difference_in_changes_between_members_as_percent_of_their_mean_size": 11.5}}}]}